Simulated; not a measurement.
{"formula": "PbMnPa2O8", "space_group": "Cmmm", "property": "magnetic ordering temperature, exchange couplings and magnons", "method": {"name": "r²SCAN fit to collinear orders' energies, with a classical Monte Carlo", "program": "The DFT code and UppASD 6.0.2", "known_error": "On insulators in our tests, it came within a quarter of the measured ordering temperature for 8 of 17, and was mostly too high."}, "notes": ["The couplings are from the energies of collinear orders, with the relaxed crystal held. 10 runs were made, in cells of up to 24 atoms. The k-meshes have 54 to 72 points.", "The Curie–Weiss temperature is much rougher than an ordering temperature, and can have the wrong sign where couplings compete.", "A coupling's neighbours are the number of such pairs that an atom of its first site has, on average.", "With the same couplings, quantum spins S would have mean-field and Curie–Weiss temperatures (S + 1)/S times as large as these classical ones.", "For Cr, Mn, Fe and Ni, r²SCAN's couplings are about 1.2 to 2.2 times too strong (judging by Alaei et al., arXiv:2504.15764). Classical spins order too low, which partly hides that in the temperature.", "The values leave out spin–orbit coupling.", "The remaining notes are on the crystal's structure and ground state.", "Few compounds of Pa have been made, so a missing competing phase is likelier than usual.", "r²SCAN can choose the wrong magnetic order, or give one to a crystal that really has none."], "caution": "Some of these results are doubtful; see the notes after them.", "values": {"neel_temperature_K": 153, "mean_field_temperature_K": 385, "curie_weiss_temperature_K": 233, "model_keeps_the_order": true, "magnon_bandwidth_meV": 120, "fastest_magnon_speed_km_per_s": 27, "mean_spins_with_what_they_induce_μB": {"Mn": 3.2}, "chief_couplings": [{"pair": "Mn–Mn", "distance_Å": 5.04, "neighbours": 4, "spins": "opposed", "J_meV": -4.9}, {"pair": "Mn–Mn", "distance_Å": 6.93, "neighbours": 2, "spins": "parallel", "J_meV": 42.6}, {"pair": "Mn–Mn", "distance_Å": 6.93, "neighbours": 2, "spins": "parallel", "J_meV": -2.7}]}, "structure": {"cell": {"a": 6.931, "b": 7.311, "c": 6.936}, "sites": [["Pb", "2a", 0, 0, 0], ["Mn", "2d", 0, 0, 0.5], ["Pa", "4l", 0, 0.5, 0.2582], ["O", "4i", 0, 0.3219, 0], ["O", "4j", 0, 0.3186, 0.5], ["O", "8o", 0.187, 0, 0.2913]], "relaxed_in": "r²SCAN", "starting_structure": "a calculated one from the Alexandria database"}, "ground_state": {"method": "r²SCAN", "program": "dft", "energy_above_hull_meV_per_atom": 208, "magnetic_order": "antiferromagnetic"}, "notes_on_the_results": {"notes": ["They are fitted to E = −Σ J e·e over pairs of unit vectors, so a positive J favours parallel spins. There are 4 couplings, out to 8.6 Å, which take in those of longer bonds. Of the couplings, 1 is too small to tell from none, and taken as none. The fit has no separate term for one bond within that reach, at 7.31 Å, so its coupling is either missing or taken in by others. The fit misses the energies by 1.4 meV per spin, where those energies span 100 meV per spin. So large a misfit could hide weak couplings that matter, so the results are rough.", "All of one atom's couplings add up to: Mn +99.6 meV. In such a sum each counts as positive where it favours this order. In the model, parallel spins lie 20 meV per spin above this order, with the structure held.", "This order isn't quite stable in the model, but cooling it in UppASD finds nothing that is lower by a thousandth of its energy.", "In one direction its order has next to no stiffness, since its layers or chains are hardly coupled or since couplings cancel, and a lone layer or chain of such spins never quite orders. So the Monte Carlo's figure is only an estimate: the temperature at which the order spreads across the finite sample that was simulated, or across one of its layers. Whether and where the real crystal orders would depend on its anisotropy and on quantum fluctuations, which are left out.", "The magnons are from linear spin-wave theory without anisotropy. The long waves' speed in the slowest direction couldn't be settled.", "The remaining notes are on the crystal's structure and ground state.", "Without a U, the gap in r²SCAN of a compound with moments on an open d shell can be several times too narrow."]}, "run_times": {"this_property": ["r²SCAN single point, 10 runs (24 atoms, spin-polarised): from 16 s to 66 s (both of those: 64 k-points) on 16 vCPUs (Intel Xeon), summing to 4.3 min.", "UppASD, classical Heisenberg Monte Carlo temperature scan with the model's ground state and spin waves (2 spins and 8 couplings per cell, supercells of some thousands of spins): 17 s on 16 vCPUs (Intel Xeon).", "Together these used 73 vCPU-minutes."]}}